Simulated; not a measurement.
{"formula": "LaAlO3", "space_group": "R-3c", "property": "a dopant's or impurity's charge states, levels and formation energy", "of": {"defect": "In on Al's site"}, "series": ["Guests on Al's site in LaAlO3 (R-3c)", "In on Al's site in different crystals"], "results": {"r²SCAN": {"method": {"name": "r²SCAN supercell at one k-point, searched from several starting structures in PBEsol, corrected for its size, and set against HSE06's band edges", "program": "VASP 6.6.1 for the supercells and the alignment of the band edges, and our DFT code for the host's permittivities, gap in HSE06 and competing phases, with our own scripts for the search, the relaxations and the size correction", "known_error": "As it's run here, against 16 measured levels of s and p elements on a site (12 in Si or Ge), this method was 0.09 eV off on average, or 7% of the gap (34% at worst), where guessing mid-gap is 31% off. That passed our mark. It gave no value for 2 more. The tests of the method as it's run here weren't blind: the calculation, and our rules for which values count, were refined after results on those cases had been seen, though nothing was fitted to them. Localised holes have come out as much as 0.8 eV too deep, which for Zn in Ga₂O₃ was 108% of the measured depth. Formation energies were checked only for 8 interstitial 3d metals in Si, and were 0.43 eV (16%) from measured ones on average, and mostly too low.", "formation_energies": "They are VASP's, all lowered by 0.16 eV, which is our DFT code's difference from it on single points at a charge of 0, each with its own elements. That is because VASP's PAW files here are lighter."}, "values": {"host_band_gap_in_HSE06_eV": 5.32, "stable_charges": [1, 0], "transition_levels": [{"charges": "+1/0", "rests_on": "the carrier's orbital in the distorted cell without it, which avoids self-interaction", "above_valence_band_eV": 0.55, "below_conduction_band_eV": 4.77, "kind": "hole localised at the defect"}], "formation_energy_with_fermi_level_at_valence_band_top_eV": {"+1": 0.9, "0": 1.45}, "formation_energy_with_fermi_level_in_mid_gap_eV": 1.45, "growth_for_these_energies": {"favours_the_defect": "most", "chemical_potentials_from_elements_at_0_K_eV": {"In": -0.02, "Al": -4.11}, "in_equilibrium_with": ["solid LaInO₃ from the Materials Project"]}, "unpaired_electrons": {"+1": 1, "0": 0}, "capture_of_a_carrier": {"charge_before": 1, "captures": "electron", "zero_phonon_line_eV": 4.77, "relaxation_energy_eV": 0.99, "mean_phonon_energy_meV": 58, "huang_rhys_factor": 17.0, "classical_barrier_to_nonradiative_capture_eV": 3.59, "emission_peak_if_radiative_eV": 3.78, "emission_width_at_300_K_eV": 0.63}}, "bader_charges": {"method": "Bader's partition of r²SCAN's density in our DFT code, on VASP's structures and spins, in units of e. They are usually much smaller than formal charges.", "by_the_cell's_charge": {"0": {"guest": 1.99, "atom_that_it_replaces": 2.6, "nearest_neighbours": [{"element": "O", "count": 6, "mean_charge": -1.48, "in_the_perfect_crystal": -1.58}]}}}, "second_code": {"method": "Our DFT code repeated the stable states in r²SCAN as single points on VASP's structures and spins, with its own PAW files and its own energies of the elements. It then searched each for a lower electronic state, with the spin free and the atoms held. The structures, the band edges, any change in a larger supercell and any hydrogen-like estimate are taken from the first calculation, so those aren't checked. For a localised carrier only the closed shell at its structure was repeated, since its energy is taken from that.", "levels_above_valence_band": {"(+1/0)": {"VASP_eV": 0.55, "dft_eV": 0.53, "difference_as_percent_of_the_gap": -0.3}}, "formation_energy_from_the_elements_in_mid_gap": {"VASP_eV": 5.69, "dft_eV": 5.53, "difference_as_percent": -2.8}, "search_by_charge": {"0": "It found no state more than 0.05 eV lower."}}}, "HSE06": {"method": {"name": "HSE06 supercell at one k-point, with the atoms relaxed from where r²SCAN left them after a search in PBEsol, and corrected for its size", "program": "Our DFT code, after the semilocal runs in VASP 6.6.1, with our own scripts for the search, the relaxations and the size correction", "known_error": "As it's run here, against 18 measured levels of s and p elements on a site (13 in Si or Ge), this method was 0.08 eV off on average, or 9% of the gap (36% at worst), and mostly too high, where guessing mid-gap is 32% off. That passed our mark. The tests of the method as it's run here weren't blind: the calculation, and our rules for which values count, were refined after results on those cases had been seen, though nothing was fitted to them. It usually binds a localised hole less deeply than the study in r²SCAN does."}, "values": {"host_band_gap_eV": 5.48, "stable_charges": [1, 0], "transition_levels": [{"charges": "+1/0", "above_valence_band_eV": 0.21, "below_conduction_band_eV": 5.27}], "capture_of_a_carrier": {"charge_before": 1, "captures": "electron", "zero_phonon_line_eV": 5.27, "relaxation_energy_eV": 1.08, "mean_phonon_energy_meV": 61, "huang_rhys_factor": 17.7, "classical_barrier_to_nonradiative_capture_eV": 4.04, "emission_peak_if_radiative_eV": 4.19, "emission_width_at_300_K_eV": 0.67}}}, "DD-RSH-CAM": {"method": {"name": "DD-RSH-CAM supercell at one k-point, with the atoms relaxed from where r²SCAN left them after a search in PBEsol, and corrected for its size", "program": "Our DFT code, after the semilocal runs in VASP 6.6.1, with our own scripts for the search, the relaxations and the size correction", "known_error": "As it's run here, against 16 measured levels of s and p elements on a site (13 in Si or Ge), this method was 0.10 eV off on average, or 10% of the gap (42% at worst), and mostly too high, where guessing mid-gap is 31% off. That passed our mark. It gave no value for 2 more. The tests of the method as it's run here weren't blind: the calculation, and our rules for which values count, were refined after results on those cases had been seen, though nothing was fitted to them. Localised holes have come out over 1 eV too deep, which for Li in MgO is over 150% of the measured depth."}, "values": {"host_band_gap_eV": 6.42, "stable_charges": [1, 0], "further_charges_may_be_stable": true, "transition_levels": [{"charges": "+1/0", "above_valence_band_eV": 0.96, "below_conduction_band_eV": 5.45}], "capture_of_a_carrier": {"charge_before": 1, "captures": "electron", "zero_phonon_line_eV": 5.45, "relaxation_energy_eV": 1.34, "mean_phonon_energy_meV": 63, "huang_rhys_factor": 21.4, "classical_barrier_to_nonradiative_capture_eV": 3.15, "emission_peak_if_radiative_eV": 4.11, "emission_width_at_300_K_eV": 0.75}}}}, "agreement": "The functionals r²SCAN, HSE06 and DD-RSH-CAM agree that this defect can turn positive (a donor level), and that it is stable at a charge of +1 and 0. A level counts here however deep it is, and needn't dope the crystal. Further charges may be stable in DD-RSH-CAM. The one level that can be compared is (+1/0): r²SCAN, HSE06 and DD-RSH-CAM put it 10%, 4% and 15% of the way up their gaps, and differ by 11% of the gap. These results aren't independent: the hybrids start from r²SCAN's structures and spins, or from each other's, and try no other charge, and r²SCAN takes HSE06's band edges.", "formation_energy_from_the_elements_in_mid_gap": {"about": "The guest comes from its element at 0 K, and any atom that it replaces returns to its own, so no compound limits their chemical potentials. The Fermi level is in the middle of HSE06's gap, and each method has its own lowest charge there. The elements have r²SCAN's structures and magnetic orders in each method, but for weak moments and moves worth under 0.05 eV, and any change that r²SCAN found in a larger supercell is added in each. Unless it's noted otherwise, the r²SCAN and rev-vdW-DF2 values are VASP's, shifted by our DFT code's difference from it on single points in r²SCAN. The HSE06 value comes from the same code and supercells as its levels, with no dispersion forces. The rev-vdW-DF2 value comes from single points in VASP on r²SCAN's structures and spins, at each charge within 0.5 eV of the lowest in r²SCAN. HSE06's and rev-vdW-DF2's formation energies haven't been checked against measurements.", "r²SCAN": {"program": "VASP, shifted towards our DFT code", "charge": 0, "energy_eV": 5.53}, "HSE06": {"program": "our DFT code", "charge": 0, "energy_eV": 5.58, "by_charge_with_fermi_level_at_valence_band_top_eV": {"+1": 5.37, "0": 5.58}}, "rev-vdW-DF2": {"program": "VASP, shifted towards our DFT code", "charge": 0, "energy_eV": 5.78}, "agreement": {"on_the_sign": "they agree", "spread_eV": 0.25, "spread_as_percent_of_the_mean_size": 4}}, "explaining_quantities": {"about": "These are for the first supercell, and the charges that came out stable, except those whose energy is only an estimate. Each functional relaxes from the last one's structure, and stops once it's predicted to gain under 8 meV more (16 in r²SCAN, after its first step), so distances may be a few hundredths of an Å off its own minimum, or still the last one's. One k-point can split bonds that should be equal, by as much as 6% for a soft centre in a narrow gap, and so a splitting of that size doesn't show a real distortion. A guest's move off its site may be false too. Orbitals are Kohn–Sham ones at the supercell's one k-point, which misses the band edges, and count from that functional's own valence-band top with no correction for the cell's charge, so they aren't transition levels. The nearest atoms needn't all be bonded.", "host_band_edges_on_r²SCAN's_structure_with_the_mean_potentials_aligned": {"r²SCAN": {"valence_band_top_eV": 0.0, "conduction_band_bottom_eV": 4.39}, "HSE06": {"valence_band_top_eV": -0.78, "conduction_band_bottom_eV": 4.54}}, "host_static_permittivity_in_r²SCAN_principal_values": [26.1, 26.1, 29.2], "r²SCAN": {"moments_and_shares": "within VASP's atomic spheres", "nearest_atoms_of_the_replaced_atom_Å": {"O": [1.9, 1.9, 1.9, 1.9, 1.9, 1.9]}, "by_charge": {"+1": {"nearest_atoms_Å": {"O": [2.05, 2.06, 2.07, 2.07, 2.07, 2.11]}, "guest_off_its_site_Å": 0.02, "largest_move_of_a_host_atom_Å": 0.33, "percent_of_the_trapped_carrier_on_the_guest": 2}, "0": {"nearest_atoms_Å": {"O": [2.06, 2.06, 2.06, 2.06, 2.07, 2.07]}, "guest_off_its_site_Å": 0.0, "largest_move_of_a_host_atom_Å": 0.22, "the_cell's_moment_μB": 0, "highest_filled_orbital": {"eV": -0.07, "percent_on_the_guest": 1}, "lowest_empty_orbital": {"eV": 4.84, "percent_on_the_guest": 0}}}}, "HSE06": {"moments_and_shares": "Hirshfeld's and Voronoi's, in our DFT code", "nearest_atoms_of_the_replaced_atom_Å": {"O": [1.9, 1.9, 1.91, 1.91, 1.91, 1.91]}, "by_charge": {"+1": {"nearest_atoms_Å": {"O": [2.05, 2.05, 2.06, 2.07, 2.07, 2.12]}, "guest_off_its_site_Å": 0.03, "largest_move_of_a_host_atom_Å": 0.35, "the_cell's_moment_μB": 1, "moment_on_the_guest_μB": 0.01, "highest_filled_orbital": {"eV": -0.1, "percent_on_the_guest": 1}, "lowest_empty_orbital": {"eV": 1.15, "percent_on_the_guest": 1}}, "0": {"nearest_atoms_Å": {"O": [2.06, 2.06, 2.06, 2.06, 2.06, 2.06]}, "guest_off_its_site_Å": 0.0, "largest_move_of_a_host_atom_Å": 0.21, "the_cell's_moment_μB": 0, "highest_filled_orbital": {"eV": -0.08, "percent_on_the_guest": 1}, "lowest_empty_orbital": {"eV": 6.04, "percent_on_the_guest": 0}}}}, "DD-RSH-CAM": {"moments_and_shares": "Hirshfeld's and Voronoi's, in our DFT code", "nearest_atoms_of_the_replaced_atom_Å": {"O": [1.9, 1.9, 1.9, 1.9, 1.91, 1.91]}, "by_charge": {"+2": {"is_settled": false, "nearest_atoms_Å": {"O": [1.97, 1.97, 2.05, 2.05, 2.06, 2.21]}, "guest_off_its_site_Å": 0.23, "largest_move_of_a_host_atom_Å": 1.29, "the_cell's_moment_μB": 0, "highest_filled_orbital": {"eV": -0.07, "percent_on_the_guest": 1}, "lowest_empty_orbital": {"eV": 6.32, "percent_on_the_guest": 4}}, "+1": {"nearest_atoms_Å": {"O": [2.05, 2.05, 2.06, 2.07, 2.08, 2.13]}, "guest_off_its_site_Å": 0.04, "largest_move_of_a_host_atom_Å": 0.36, "the_cell's_moment_μB": 1, "moment_on_the_guest_μB": 0.01, "highest_filled_orbital": {"eV": -0.11, "percent_on_the_guest": 1}, "lowest_empty_orbital": {"eV": 2.86, "percent_on_the_guest": 1}}, "0": {"nearest_atoms_Å": {"O": [2.06, 2.06, 2.06, 2.06, 2.06, 2.06]}, "guest_off_its_site_Å": 0.0, "largest_move_of_a_host_atom_Å": 0.21, "the_cell's_moment_μB": 0, "highest_filled_orbital": {"eV": -0.09, "percent_on_the_guest": 1}, "lowest_empty_orbital": {"eV": 7.07, "percent_on_the_guest": 0}}}}}, "structure": {"host": {"relaxed_in": "r²SCAN", "relaxed_by": "our DFT code", "cell": {"a": 5.369, "c": 13.111}, "sites": [["La", "6a", 0, 0, 0.25], ["Al", "6b", 0, 0, 0], ["O", "18e", 0.47, 0, 0.25]], "starting_structure": "a measured one from the Crystallography Open Database"}, "defect_in_r²SCAN": {"supercell_vectors_Å": [[-5.369, 3.1, 8.74], [-5.369, -3.1, -8.74], [0.0, -6.199, 8.74]], "the_16_nearest_atoms_from_the_guest_by_charge_Å": {"+1": [["O", -1.6, -0.57, 1.15], ["O", 1.6, 0.54, -1.17], ["O", -1.29, 1.13, -1.15], ["O", 0.3, 1.7, 1.15], ["O", 1.28, -1.03, 1.27], ["O", -0.39, -1.62, -1.3], ["La", 0.03, 0.04, -3.3], ["La", -0.01, 0.04, 3.35], ["La", -2.72, 1.62, 1.1], ["La", 0.0, 3.18, -1.07], ["La", 2.74, 1.6, 1.11], ["La", -2.8, -1.54, -1.04], ["La", -0.01, -3.16, 1.15], ["La", 2.79, -1.57, -1.09], ["Al", 2.73, 1.56, -2.19], ["Al", -2.7, -1.55, 2.23]], "0": [["O", 1.6, 0.54, -1.19], ["O", -1.29, 1.11, -1.17], ["O", 1.28, -1.11, 1.18], ["O", -1.6, -0.54, 1.19], ["O", -0.33, -1.68, -1.16], ["O", 0.33, 1.68, 1.16], ["La", 0.0, 0.0, -3.3], ["La", 0.0, 0.0, 3.3], ["La", 2.75, 1.57, 1.1], ["La", -2.75, -1.57, -1.1], ["La", -0.01, -3.17, 1.1], ["La", 0.01, 3.17, -1.1], ["La", 2.74, -1.59, -1.1], ["La", -2.74, 1.59, 1.1], ["Al", 2.71, -1.58, 2.21], ["Al", 2.72, 1.56, -2.21]]}}}, "notes": {"on all the methods": ["Charges from +2 to −2 were calculated, in a supercell of 80 atoms whose images lie 10.7 Å apart. There, at one mean-value k-point, away from Γ, VASP relaxed 22 defect structures with PBEsol, and then, with r²SCAN, the best at each charge that the defect held. A relaxation stops, often at its first step in the second functional, once it is predicted to gain under 4 meV more in the first or 8 meV in the second (16 after its first step), and that gain is counted. One that runs out of steps may have up to 50 meV left. The size correction (after Kumagai and Oba) uses a static permittivity of 26 to 29 by axis. Of the structures in PBEsol, 4 began from random distortions, at a charge of 0. Where PBEsol left other forms near the best there, the lowest few were relaxed in r²SCAN too. That stage found no clearly lower state that is counted.", "With r²SCAN, VASP also ran the states that are stable or nearly so in a larger supercell, of 200 atoms whose images lie 14.2 Å apart, but not every run there finished and came to rest. So they all keep the first cell's energies.", "An electron that might trap itself beside it wasn't sought.", "Only the nearest neighbours are listed, so longer bonds may be left out.", "Every value leaves out spin–orbit coupling, which in r²SCAN hardly changes the host's gap.", "The host was relaxed with its symmetry kept. On a coarser k-mesh that both codes took, VASP's gap with the supercell's PAW files differs from our DFT code's in HSE06 by +0.005 eV (+0.1%), and in DD-RSH-CAM by +0.012 eV (+0.2%).", "DD-RSH-CAM's share of exact exchange comes from the electronic permittivity in r²SCAN, and wasn't made self-consistent. Fitted to the screening in the random-phase approximation on r²SCAN's bands, its inverse range is 1.53 Å⁻¹.", "The search can still miss a lower structure. In 91 settled defects of a random sample, twelve further random starting structures at each charge that they held lowered the least energy at some Fermi level by over 0.1 eV in 11, in r²SCAN's first supercell. The median of those falls was 0.4 eV (17% of the gap), and the largest 1.9 eV. Counting unstable charges too, 27 of 424 states fell by over 0.1 eV. This record's values include no such further random structures.", "To scale any error here, 0.1 eV is 1.9% of this crystal's gap in HSE06. The tests and other runs of ours that the methods' notes cite mostly used earlier builds of the programs."], "on r²SCAN": ["Aligned by the mean electrostatic potential, HSE06's valence-band top lies 0.78 eV below r²SCAN's, and its conduction-band bottom 0.14 eV above r²SCAN's, whose gap is 4.39 eV with the supercell's settings. Unless it is said below, a deep level stays put while those edges move, so its depth changes by that edge's shift.", "At the level (+1/0) the hole is localised on a single O (one with 2 Al and 4 La neighbours). Its energy is taken from the orbital that it empties, in the distorted cell with that orbital filled, since r²SCAN would spread it out, and moves with the valence-band top from r²SCAN to HSE06.", "At a charge of 0, it has 6 O at 2.07 Å, where Al had 6 O at 1.90 Å. At a charge of +1 the defect has the localised hole. 47% of its orbital is on one O, with 31% in all on two more O nearby. The first O's 2 bonds to Al, of 1.90 Å, lengthen by between 0.03 and 0.05 Å, and its 4 bonds to La, of 2.49 to 2.89 Å, lengthen by between 0.00 and 0.10 Å. Farther out, two O at 2.59 to 2.65 Å move most, by 0.17 Å.", "At a charge of +1 the defect can capture an electron from the conduction-band bottom, which frees 4.77 eV. The atoms then move, by 2.3 amu^½ Å in mass-weighted distance, and give 0.99 eV to phonons, so the emission peaks at 3.78 eV. Of that relaxation, 0.38 eV is the correction for the cell's size, mostly for the ions' polarisation beyond it. The motion and its forces are only those within the cell. By the forces that set off that motion, the phonons' mean energy is 58 meV, and so the Huang–Rhys factor is 17. That makes the band 0.57 eV wide at half its height in the cold, and 0.63 eV at 300 K. The two states' parabolas cross 3.6 eV up, which is the classical barrier to capture without light. Any error in HSE06's gap passes into these energies. Stiff modes rule the phonons' mean energy, so the Huang–Rhys factor is a lower bound. In our tests of an earlier version of this method in GaN, emission peaks were 0.15 to 0.9 eV too low, or 4 to 26% of its gap.", "Much of the conduction-band bottom lies on La, whose 4f levels r²SCAN misplaces, so the defect's levels are less sure than usual.", "By this method a hole also traps itself in the perfect crystal, by 0.36 eV, so no more than the rest of its depth binds it to the defect.", "With the Fermi level at the valence-band top, the formation energy is 2.17 eV at a charge of +2. By these runs that charge is never stable, and in a larger cell the defect may not keep it.", "O₂ is taken as no richer than at 1000 K and 1 bar, and all else is at 0 K.", "HSE06 often makes so wide a gap too narrow, by a few tenths of an eV or, in the widest, by over 2 eV, so levels may lie further from one edge or both than is given, and one just inside the true gap may be missed. The edges' error also passes into the formation energies of charged states, and of those with a shallow or localised carrier.", "The chemical potentials rest on energies at 0 K in r²SCAN, by our DFT code, of the elements, the host and any competing phases, each relaxed within its symmetry and searched for lower magnetic states in small cells. Those phases were picked from lists of known and predicted crystals by earlier calculations and learned potentials' estimates, so one may have been missed. Unmeasured cells that seem to be only the host with a little of the guest weren't counted.", "The formation energy depends only on the difference between the two chemical potentials, and other pairs may give the same."], "on HSE06": ["Our DFT code then relaxed the perfect cell and three of the defect's structures in HSE06, on the same lattice. The perfect cell's atoms moved by up to 0.03 Å, which gained 0.03 eV, and the defect's structures were given the same moves beforehand. The valence-band top and the gap of 5.48 eV are HSE06's by our DFT code for the crystal's own cell, whose atoms were relaxed likewise, but on a k-mesh and with its symmetry kept. That widened the gap by 0.16 eV.", "At each structure's end our DFT code searched for a lower electronic state, with the net spin free. The atoms were held in that search, so it can miss a state that is lower only once they have moved. For the states that count it found none more than 0.03 eV lower.", "As the Fermi level rises through the gap, the defect's charge goes from +1 to 0. (+1/0) lies 0.21 eV above the valence-band top and 5.27 eV below the conduction-band bottom. No negative state was found to be stable in the gap.", "Counting from the valence-band top, the study from r²SCAN's energies, in HSE06's gap of 5.32 eV on r²SCAN's structure, has (+1/0) at 0.55 eV. That study's energy at a charge of +1 isn't plain r²SCAN's, whose self-interaction tends to spread a carrier. The trapped hole's energy is taken from its orbital, as calculated in the same structure without that carrier.", "At a charge of 0, it has 6 O at 2.06 Å, where Al had 6 O at 1.91 Å. At a charge of +1, with one unpaired electron and 72% of the atoms' spin on two O, it has 6 O at 2.05 to 2.12 Å, where Al had 6 O at 1.91 Å.", "At a charge of +2 it can rearrange, but the best such structure that was found misses being stable by 0.70 eV where it comes nearest: it has 6 O at 1.97 to 2.20 Å, where Al had 6 O at 1.91 Å, and one O atom has moved 1.2 Å off its site, and two O have formed a bond of 1.48 Å.", "The defect's own relaxation in HSE06 gained 0.09 eV at +2, 0.03 eV at +1 and 0.01 eV at 0. With self-interaction taken out, the study in r²SCAN traps a hole 0.55 eV from the valence-band top, at a charge of +1. Methods can differ by half an eV or more on such a carrier, even on one structure.", "At a charge of +1 the defect can capture an electron from the conduction-band bottom, which frees 5.27 eV. The atoms then move, by 2.4 amu^½ Å in mass-weighted distance, and give 1.08 eV to phonons, so the emission peaks at 4.19 eV. Of that relaxation, 0.33 eV is the correction for the cell's size, mostly for the ions' polarisation beyond it. The motion and its forces are only those within the cell. By the forces that set off that motion, the phonons' mean energy is 61 meV, and so the Huang–Rhys factor is 18. That makes the band 0.61 eV wide at half its height in the cold, and 0.67 eV at 300 K. The two states' parabolas cross 4.0 eV up, which is the classical barrier to capture without light. Any error in HSE06's gap passes into these energies. Stiff modes rule the phonons' mean energy, so the Huang–Rhys factor is a lower bound. This hybrid's light, as it's calculated here, wasn't checked against measurement.", "Much of the conduction-band bottom lies on La, whose 4f levels r²SCAN misplaces, so the defect's levels are less sure than usual.", "HSE06 often makes so wide a gap too narrow, by a few tenths of an eV or, in the widest, by over 2 eV, so levels may lie further from one edge or both than is given, and one just inside the true gap may be missed.", "The search can miss holes that are trapped on separate anions, and the hybrid was given a further start for them only where its notes say so, on one choice of atoms. So a state with several holes may lie lower than any here, by some tenths of an eV or more, which would move or add levels on the valence band's side."], "on DD-RSH-CAM": ["Our DFT code then relaxed the perfect cell and three of the defect's structures in DD-RSH-CAM, on the same lattice. The perfect cell's atoms moved by up to 0.02 Å, which gained 0.02 eV, and the defect's structures were given the same moves beforehand. The valence-band top and the gap of 6.42 eV are DD-RSH-CAM's by our DFT code for the crystal's own cell, whose atoms were relaxed likewise, but on a k-mesh and with its symmetry kept. That widened the gap by 0.10 eV. DD-RSH-CAM's share of exact exchange falls from 100% at short range to 23% at long range, which is the inverse of the crystal's electronic permittivity, and is half way between at 0.3 Å.", "At a charge of +2, some of the holes are in a bond between the host's own O atoms. In DD-RSH-CAM the lowest such bond that we found in the perfect crystal, calculated likewise, has its own level (+2/0) 0.89 eV above the valence-band top. The defect's state in DD-RSH-CAM lies 0.76 eV higher than it would with such holes in such bonds far away (by that bond's energy in the first supercell), so they are taken as the host's, and that method counts no charge from +2 up. Whether a charge more positive than +1 is stable isn't known.", "At each structure's end our DFT code searched for a lower electronic state, with the net spin free. The atoms were held in that search, so it can miss a state that is lower only once they have moved. For the states that count it found none more than 0.03 eV lower.", "As the Fermi level rises through the gap, the defect's charge seems to go from +2 to +1, then 0. (+2/+1) isn't settled, and came out 0.02 eV above the valence-band top and 6.40 eV below the conduction-band bottom. (+1/0) lies 0.96 eV above the valence-band top and 5.45 eV below the conduction-band bottom. No negative state was found to be stable in the gap.", "Counting from the valence-band top, the study from r²SCAN's energies, in HSE06's gap of 5.3 eV, has (+1/0) at 0.55 eV. That puts (+1/0) 4.77 eV below HSE06's conduction-band bottom. That study's energy at a charge of +1 isn't plain r²SCAN's, whose self-interaction tends to spread a carrier. The trapped hole's energy is taken from its orbital, as calculated in the same structure without that carrier.", "At a charge of 0, it has 6 O at 2.06 Å, where Al had 6 O at 1.90 Å. At a charge of +1, with one unpaired electron and 66% of the atoms' spin on one O, it has 6 O at 2.05 to 2.13 Å, where Al had 6 O at 1.90 Å. At a charge of +2, it has 6 O at 1.97 to 2.21 Å, where Al had 6 O at 1.90 Å, and one O atom has moved 1.3 Å off its site, and two O have formed a bond of 1.46 Å.", "The defect's own relaxation in DD-RSH-CAM gained 0.13 eV at +2, 0.07 eV at +1 and 0.02 eV at 0. With self-interaction taken out, the study in r²SCAN traps a hole 0.55 eV from the valence-band top, at a charge of +1. Methods can differ by half an eV or more on such a carrier, even on one structure.", "At a charge of +1 the defect can capture an electron from the conduction-band bottom, which frees 5.45 eV. The atoms then move, by 2.7 amu^½ Å in mass-weighted distance, and give 1.34 eV to phonons, so the emission peaks at 4.11 eV. Of that relaxation, 0.33 eV is the correction for the cell's size, mostly for the ions' polarisation beyond it. The motion and its forces are only those within the cell. By the forces that set off that motion, the phonons' mean energy is 63 meV, and so the Huang–Rhys factor is 21. That makes the band 0.68 eV wide at half its height in the cold, and 0.75 eV at 300 K. The two states' parabolas cross 3.2 eV up, which is the classical barrier to capture without light. Any error in DD-RSH-CAM's gap passes into these energies. Stiff modes rule the phonons' mean energy, so the Huang–Rhys factor is a lower bound. This hybrid's light, as it's calculated here, wasn't checked against measurement.", "Much of the conduction-band bottom lies on La, whose 4f levels r²SCAN misplaces, so the defect's levels are less sure than usual. That near the valence-band top, and at so high a charge, (+2/+1) may not lie in the gap at all, given the error of the correction for the cell's size.", "In our tests on oxides of Zn, Cd or main-group metals, DD-RSH-CAM's gap was usually wider than the measured one, in nine of them by 0.7 eV on average. So this gap may be too wide, and levels may lie nearer one edge or both than is given.", "The search can miss holes that are trapped on separate anions, and the hybrid was given a further start for them only where its notes say so, on one choice of atoms. So a state with several holes may lie lower than any here, by some tenths of an eV or more, which would move or add levels on the valence band's side.", "This In has no valence electron left to give once the defect's charge is 0, so at +2 the further holes are on the host's atoms."]}, "run_times": ["HSE06 single point, with a search for lower states, in our DFT code, 2 runs (80 atoms): 122 to 240 s each on 8 vCPUs (AMD EPYC).", "HSE06 relaxation, with a search for lower states, in our DFT code, 4 runs (80 atoms): 300 to 969 s each on 8 vCPUs (AMD EPYC).", "HSE06 band edges of the host in our DFT code (10 atoms): 9 s on 16 vCPUs (AMD EPYC).", "HSE06 relaxation of the host's own cell in our DFT code (10 atoms): 35 s on 8 vCPUs (Intel Xeon).", "HSE06 band edges of the host in our DFT code (10 atoms): 36 s on 8 vCPUs (Intel Xeon).", "DD-RSH-CAM single point, with a search for lower states, in our DFT code, 2 runs (80 atoms): 205 to 349 s each on 8 vCPUs (AMD EPYC).", "DD-RSH-CAM relaxation, with a search for lower states, in our DFT code, 4 runs (80 atoms): 354 to 2,897 s each on 8 vCPUs (AMD EPYC, Intel Xeon).", "DD-RSH-CAM band edges of the host in our DFT code (10 atoms): 19 s on 16 vCPUs (AMD EPYC).", "DD-RSH-CAM relaxation of the host's own cell in our DFT code (10 atoms): 54 s on 8 vCPUs (Intel Xeon).", "DD-RSH-CAM band edges of the host in our DFT code (10 atoms): 38 s on 8 vCPUs (AMD EPYC).", "HSE06 single point of a reference in our DFT code, 2 runs (1 atoms): 11 to 26 s each on 8 vCPUs (AMD EPYC).", "r²SCAN single point, with a search for lower states, in our DFT code, 3 runs (80 atoms): 42 to 67 s each on 8 vCPUs (AMD EPYC).", "r²SCAN single point of a reference in our DFT code, 2 runs (1 atoms): 3 to 4 s each on 8 vCPUs (AMD EPYC)."]}